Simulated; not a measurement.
{"formula": "MgHgO2", "space_group": "R-3m", "property": "relaxed structure and formation energy", "method": {"name": "r²SCAN", "program": "our DFT code", "known_error": "On oxides and halides in our tests, it missed measured formation enthalpies by 0.07 eV per atom and volumes by 1% on average. Its competing phases and elements may have used any of our builds. Put on one zero, their energies agreed within 0.13 meV per atom in nine of ten, but about one magnetic run in fifty ended in another state."}, "notes": ["A learned potential took the relaxation's first steps, and DFT finished it. No distortion of lower symmetry was looked for, except any that an order of spins or orbitals brings, so the crystal may be unstable against one.", "The values with spin–orbit coupling rest on a further run, with no atom moved. All the others leave it out. In our tests on six compounds, our DFT code and VASP differed by 0.01 eV per atom on average in the coupling's effect on the formation energy.", "The hull is built from a list of measured and predicted phases of these elements, in the same method. Most of those were relaxed by a learned potential and then loosely by DFT, which in a few left the potential's cell as it was.", "The formation energy is relative to hcp Mg, solid Hg and O₂ molecules.", "Our list of phases has no other structure of this formula, so none was compared.", "The gap in r²SCAN is typically 20 to 30% too narrow, by our tests.", "With spin–orbit coupling a gap in r²SCAN is usually too narrow, so it needn't be nearer the real one than the gap without."], "values": {"formation_energy_eV_per_atom": -1.69, "energy_above_hull_meV_per_atom": 0, "cohesive_energy_eV_per_atom": 3.65, "band_gap_eV": 2.4, "gap_is_direct": false, "least_direct_gap_eV": 2.86, "density_g_per_cm3": 8.0, "volume_Å3_per_atom": 13.33, "magnetic_order": "none", "formation_energy_with_spin_orbit_eV_per_atom": -1.705, "band_gap_with_spin_orbit_eV": 2.27, "least_direct_gap_with_spin_orbit_eV": 2.77, "dimensions_of_bonding": 3, "is_polar": false, "nearest_neighbours_Å": {"Hg–O": 1.98, "Mg–O": 2.12}, "neighbours": {"Mg": "6 O at 2.12 Å [MgO₆ octahedron, angles 82 to 98°]", "Hg": "2 O at 1.98 Å (180° apart)", "O": "1 Hg at 1.98 Å and 3 Mg at 2.12 Å"}, "shortest_distances_of_other_pairs_Å": {"Mg–Mg": 3.2, "Hg–Hg": 3.2, "Mg–Hg": 3.53}, "lowest_mixture_of_other_formulas": [{"formula": "HgO", "space_group": "Pnma", "share_of_atoms": 0.5, "formation_energy_eV_per_atom": -0.403, "structure_is_from": "the Materials Project"}, {"formula": "MgO", "space_group": "Fm-3m", "share_of_atoms": 0.5, "formation_energy_eV_per_atom": -2.973, "structure_is_from": "the Materials Project"}], "energy_above_that_mixture_meV_per_atom": -2}, "structure": {"cell": {"a": 3.199, "c": 18.042}, "sites": [["Mg", "3a", 0, 0, 0], ["Hg", "3b", 0, 0, 0.5], ["O", "6c", 0, 0, 0.3905]], "relaxed_in": "r²SCAN", "before_relaxation": {"source": "a calculated one, made by putting other elements into a structure from the Materials Project or the Crystallography Open Database and relaxing it with the learned potential PET-OMat", "space_group": "R-3m", "cell": {"a": 3.258, "c": 18.216}, "sites": [["Mg", "3a", 0, 0, 0], ["Hg", "3b", 0, 0, 0.5], ["O", "6c", 0, 0, 0.3897]]}}, "notes_on_the_results": {"notes": ["Through its 6 O, Mg shares edges with 6 Mg. That count leaves out Hg.", "The relaxed crystal is itself among the listed phases, one built by analogy with a form of CaHgO₂.", "No moments survive from a start with parallel spins.", "The band gap is indirect, from the zone-boundary point k = (0, 0, 1.5) to a point near k = (0.47, 0, 1.11). The least direct gap lies at a point near k = (0, 0.47, 1.48). Here k is in the reciprocal axes of the conventional cell."]}, "run_times": {"relaxation_and_ground_state": ["Our DFT code, r²SCAN single point, 3 runs (4 atoms): from 2 s (108 k-points) to 6 s (196 k-points, spin-polarised) on 4 vCPUs, summing to 12 s.", "Our DFT code, r²SCAN relaxation (4 atoms, 196 k-points, 6 steps): 11 s on 4 vCPUs (Intel Xeon).", "Our DFT code, r²SCAN single point with band energies, 3 runs (4 atoms, 196 k-points): from 3 s (bands at 65 k-points) to 5 s (bands at 55 k-points) on 4 vCPUs, summing to 13 s.", "Our DFT code, r²SCAN+SOC single point with band energies, 2 runs (4 atoms, 108 k-points): 3 s (with a search for the band edges over many further k-points) and 7 s (bands at 10 k-points) on 4 vCPUs (Intel Xeon).", "Together these used 3.1 vCPU-minutes."]}}